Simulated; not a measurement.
{"formula": "PuS2O9", "space_group": "P-1", "property": "magnetic ground state among collinear orders", "method": {"name": "r²SCAN+U (U = 1 eV on Pu)", "program": "dft", "known_error": "Our tests don't give its error for the magnetic order of a compound of Np or Pu, and it can choose the wrong order, or give one to a crystal that really has none."}, "notes": ["The moments are spins alone, and a site's is that within a sphere whose radius is about 0.4 of its atom's shortest bond.", "A label such as O1 counts that element's sites, in the structure's order.", "The values with spin–orbit coupling rest on a further run, with no atom moved and the spins started along c. All the others leave it out. A small change in an actinide's spin doesn't show that the coupling matters little.", "The moments on plutonium are the spins alone, without the orbital moment, which opposes the spin and is usually as large or larger. The real moments on plutonium, and their order, may be quite different, or they may vanish."], "caution": "Some of these results are doubtful; see the notes after them.", "values": {"magnetic_order": "antiferromagnetic", "kind_of_order_is_decided_in_this_method": false, "net_moment_μB_per_formula_unit": 0.0, "site_moments_μB": {"Pu": [1.62, -1.62], "O1": [0.12, -0.12], "O9": [0.12, -0.12]}, "with_spin_orbit": {"sizes_of_spin_moments_μB": {"Pu": 1.48}}, "without_it_on_the_same_k_points": {"sizes_of_spin_moments_μB": {"Pu": 1.62}}, "list_of_orders": [{"order": "the ground state's order (spins opposed in all of the Pu–Pu pairs at 5.33 Å, all at 5.37 Å, all at 5.61 Å and all at 6.31 Å)", "energy_meV_per_magnetic_atom": -0.2}, {"order": "spins opposed in none of the Pu–Pu pairs at 5.33 Å, all at 5.37 Å, all at 5.61 Å and all at 6.31 Å", "energy_meV_per_magnetic_atom": -0.1}, {"order": "spins opposed in all of the Pu–Pu pairs at 5.33 Å, none at 5.37 Å, none at 5.61 Å and all at 6.31 Å", "energy_meV_per_magnetic_atom": -0.1}, {"order": "spins opposed in all of the Pu–Pu pairs at 5.33 Å, all at 5.37 Å, none at 5.61 Å and none at 6.31 Å", "energy_meV_per_magnetic_atom": -0.1}, {"order": "parallel spins", "energy_meV_per_magnetic_atom": 0}]}, "structure": {"cell": {"a": 6.501, "b": 6.849, "c": 8.002, "alpha": 87.39, "beta": 78.84, "gamma": 75.48}, "sites": [["Pu", "2i", 0.2041, 0.2003, 0.253], ["S", "2i", 0.0194, 0.7488, 0.1496], ["S", "2i", 0.3953, 0.2586, 0.6455], ["O", "2i", 0.0314, 0.7942, 0.6041], ["O", "2i", 0.0184, 0.2902, 0.0167], ["O", "2i", 0.0977, 0.5665, 0.2415], ["O", "2i", 0.147, 0.8949, 0.144], ["O", "2i", 0.2086, 0.136, 0.739], ["O", "2i", 0.3328, 0.3222, 0.4825], ["O", "2i", 0.3865, 0.4166, 0.7576], ["O", "2i", 0.4128, 0.9084, 0.3759], ["O", "2i", 0.4398, 0.1943, 0.1105]], "relaxed_in": "r²SCAN+U (U = 1 eV on Pu)", "starting_structure": "a guess, made by putting other elements into another crystal's structure, and relaxing or resizing it with learned potentials"}, "ground_state": {"method": "r²SCAN+U", "program": "dft", "energy_above_hull_meV_per_atom": 0}, "notes_on_the_results": {"notes": ["By their coarse meshes of k-points, the list's energies can be several meV off.", "The lowest orders that were compared lie within 1 meV per magnetic atom of each other, so in this method the crystal would order only below about 10 K, if at all, unless other pairs of spins couple more strongly.", "The magnetic order is undecided, since the lowest states are too close to rank with confidence. One of them has a net moment of 2.0 μB per formula unit, and the values are for another. Spins are opposed in all of the Pu–Pu pairs at 5.33 Å and in all at 5.37 Å. The spins form alternating (001) layers, 4.0 Å apart.", "This is the lowest state found from 17 collinear starts. The list's distances and energies, per Pu, are from rougher runs with fewer k-points, on the structure relaxed from parallel spins. With the full k-points, and relaxed only where that promised a gain, this state lies 0.2 meV per Pu below parallel spins. Relaxing this order promised next to no gain, so its structure is the one to which the parallel start relaxed. The list leaves out further states, from −0.1 up.", "The electrons with a U may settle in several states, and this is the lowest that a search found in this cell."]}}